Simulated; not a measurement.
{"formula": "BaLa2PtO5", "space_group": "P4/mbm", "property": "core-level shift in X-ray photoemission", "of": {"line": "Ba 3d", "reference": "barium, in space group 229"}, "method": {"name": "r²SCAN without spin–orbit coupling, with a core electron taken out of one atom in a supercell of 36 atoms, and the valence electrons relaxed (ΔSCF). Our own script subtracts the reference crystal's result", "program": "VASP 6.6.1, with our DFT code and pydefect 0.10.1 for a charged supercell's images", "known_error": "In our tests on 16 lines of oxides with a gap, 11 shifts were 0.4 to 1.5 eV above the measured ones, by 1.1 on average, and the others, which were Ti's and those of the narrow-gap Bi₂O₂Se, were up to 0.8 below them."}, "notes": ["The hole leaves the supercell charged. The screening part includes a correction of +0.48 eV for its periodic images, with the electrons' permittivity of 5.2 to 5.5 that our DFT code gives in r²SCAN.", "Counted from the valence band's top, as the known error's measurements of such crystals are too, a shift tells as much of that top as of the atom's charge. Counted from the Fermi level, as most spectra are, the line would lie higher by up to that top's real distance from the conduction band. The top is r²SCAN's, whose error differs between kinds of state, so a small shift between two crystals with unlike tops may be the functional's.", "A positive shift is a higher binding energy than the reference's. The initial-state part is from the level's depth in the ground state, and the screening part is positive where the hole is screened less well than in the reference. Satellites, vibrations and surfaces are left out.", "The level's depth is from the crystal's own cell, and the screening part from two runs of the supercell with the same settings, with the hole and without. There the hole's atom is a species of its own, and the others may have softer PAW files.", "The reference was calculated at its measured structure.", "The remaining notes are on the crystal's structure and ground state.", "In our tests on compounds of Rh, Ir, Pd, Pt or Au with oxygen or a halogen, the gap in r²SCAN was typically 30 to 50% narrower than HSE06's, which may itself be too wide.", "With spin–orbit coupling a gap in r²SCAN is usually too narrow, so it needn't be nearer the real one than the gap without."], "values": {"binding_energy_from_the_valence_band_top_eV": 779.64, "binding_energy_shift_eV": -0.86, "initial_state_part_eV": -2.5, "screening_part_eV": 1.64, "counted_from": "the valence band's top", "reference_counted_from": "the Fermi level"}, "structure": {"cell": {"a": 6.908, "c": 5.945}, "sites": [["Ba", "2a", 0, 0, 0], ["La", "4h", 0.1753, 0.6753, 0.5], ["Pt", "2d", 0, 0.5, 0], ["O", "2b", 0, 0, 0.5], ["O", "8k", 0.3586, 0.8586, 0.2464]], "relaxed_in": "r²SCAN", "starting_structure": "a measured one from the Crystallography Open Database"}, "ground_state": {"method": "r²SCAN", "program": "our DFT code", "energy_above_hull_meV_per_atom": 0, "magnetic_order": "none"}, "run_times": {"this_property": ["Our DFT code, r²SCAN DFPT permittivity and Born charges with their ground state (18 atoms, 72 k-points, further k-points of its own for the field's response): 16 s on 16 vCPUs (AMD EPYC).", "pydefect, image-charge correction: 2 s on 4 vCPUs (AMD EPYC).", "Its runs, timed or not, include those on its reference."]}}